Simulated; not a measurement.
{"property": "core-level binding energies and their shifts (XPS)", "surface": "Si(100)-(2×1), with one NH₂ and one H on each dimer, and every NH₂ on the same side of the row", "species": "SiH2Cl2 (dichlorosilane), after a reaction on the surface. It is split into ClH4NSi (with NH2 from the slab, with no bond to the surface) and Cl (bonded to the surface's Si). Within the adsorbate 1 Si–Cl bond opened. Within the slab 1 Si–N bond opened.", "structure_from": "r²SCAN+rVV10 in our DFT code relaxed it, after a search with a learned potential. That search was for the whole adsorbate and met this product on the way, so other products may lie lower, and the barrier to it wasn't calculated. In that functional it lies at -0.74 eV from the clean slab and the free adsorbate.", "series": ["Core levels of the products of the adsorption of the chlorosilanes on Si(100)-(2×1), with one NH₂ and one H on each dimer, and every NH₂ on the same side of the row, changing the number of Cl", "Core levels of the products of the adsorption of the disubstituted silanes, SiH2X2, on Si(100)-(2×1), with one NH₂ and one H on each dimer, and every NH₂ on the same side of the row, changing the group X", "Core levels of the products of the adsorption of SiH2Cl2 on Si(100), changing how the surface is ended"], "slab": "The slab was cut from the bulk crystal, with 7 atomic layers and an H-capped back. The lowest 2 layers and their H are held. The top's arrangement is the lowest in DFT of several that annealing with the learned potential PET-MAD-S proposed. Here its cell has 57 Si, 30 H, 4 N and 2 Cl in all, on 1.18 nm², which makes 0.85 of the added species per nm².", "definition": "A binding energy is the energy that takes one electron out of that atom's core shell, with the other electrons relaxed and the nuclei held, as in the main line of an X-ray photoelectron spectrum (XPS). It counts from the clean face's vacuum level, with the substrate's own lines held where they are on the clean face, as spectra are aligned in practice. A measured spectrum counts from the sample's Fermi level, and so lies several eV lower, so it's the distances between the lines here, the substrate's included, that compare with one. A shift is this line less the other, so that a positive one is a higher binding energy. Its initial-state part is the change in the depth of the shell's Kohn–Sham level without a hole, and its final-state part is the rest, which is negative where the hole is better screened. Satellites, multiplets and vibrations are left out.", "method": "Plane-wave PAW DFT in VASP 6.6.1, in r²SCAN, HSE06 and PBEsol, all on that one structure, with a cutoff of 450 eV, real-space projectors, Gaussian smearing of 0.05 eV, a shifted 2×2 mesh, and the Coulomb kernel cut off across the vacuum. The PAW files are Si_GW, H, N_GW and Cl_GW. Each energy is the difference of two self-consistent total energies, with and without the hole (ΔSCF). The hole is spherical and has no spin, and the rest of the core is frozen. The runs have no spin. The electron leaves the slab. Our own classical correction turns the thin slab, with a hole in every cell, into a thick solid with one hole. It treats the hole as a charge in a layered dielectric (after Komsa and Pasquarello, Phys. Rev. Lett. 110, 095505, 2013), whose permittivity is the slab's own answer to a field in r²SCAN. With a hole the bands' fillings are held, with few or no empty bands, so VASP's warnings of too few bands and of their order are expected. The energy is minimised until a step gains under 3 meV, or for at most 16 steps (twice, if those still gain over 30), in PBEsol from the ground state's orbitals, and then in each other functional from the last one's. That aims at the state which grows out of the ground state, though where the hole pulls an empty level down, electrons can drift into it. HSE06 took one point of that mesh, plus r²SCAN's change from there to the whole mesh. Charges are Bader's, from critic2, and count the hole's own. They're only a rough guide to a shift, since a hole makes its atom's basin swell, and the border between two atoms of one element moves easily. So a species' gain of Bader electrons overstates what the hole draws from the slab, most of all where its atom is bonded to the surface. A bond here is a distance within about 0.4 Å of the sum of two covalent radii. For H that is 0.3 Å, so a line's fragment may be named without an H that bridges to the surface.", "scale": "The calculation gives only differences, so each functional is made to match one measured line of each element, which no shift depends on: Si 2p3/2 at 107.1 eV in SiH4 gas (our estimate from the 107.3 eV that Ozaki et al., 2016 give for Si 2p, which we take for the doublet's centre); Cl 2p3/2 at 207.39 eV in HCl gas (as given by Beach, 1985); N 1s at 405.52 eV in NH3 gas (as given by Jana and Herbert, 2023).", "known_errors": "Our lab check was on bare and ended faces of Si, Ge, diamond and SiC, small organic molecules on Si and Ge, and bare III–V faces. r²SCAN missed 31 measured shifts between two lines of one element in one sample by 0.12 eV on average, or 25% of their mean size (HSE06 by 0.12 eV and PBEsol by 0.14 eV), and by 0.6 at most, and had the right sign in 24 of the 25 of 0.2 eV or more. It missed 6 distances between lines of unlike elements by 0.17 eV on average, or 0.06% (HSE06 by 0.16 eV and PBEsol by 0.24 eV), and by 0.3 at most. In a change of those from one species or surface to another it missed by 0.23 eV, or 25% of the changes' mean size. That met our own marks. It had no case like this one, with such a species on this sort of substrate, so these values' errors may be larger. On the molecules by which we chose the PAW files, r²SCAN's shifts differed on average from those of all-electron PySCF, whose whole core relaxes, by 0.18 eV for Si (7%; 6 molecules; 0.11 eV in the final-state part alone), 0.09 eV for Cl (3%; 7 molecules; 0.03 eV in the final-state part alone) and 0.04 eV for N (1%; 8 molecules; 0.02 eV in the final-state part alone). In tests on a few insulators and semiconductors, a line moved by 0.03 eV on average and 0.16 at most with the holes twice as far apart, at the same coverage (21 holes, in PBEsol); by 0.03 eV on average and 0.10 at most with a thicker slab (9 holes, in PBEsol); by 0.01 eV on average and 0.08 at most with a finer k-mesh (15 holes, in PBEsol); by 0.03 eV on average and 0.13 at most with a cutoff of 600 eV and exact projectors (9 holes, in r²SCAN). No shift of a surface species from a free molecule was checked against measurements, and such a one also has the error of the face's vacuum level. The lines are for this coverage, and include the field of the species in the other cells. In three PBEsol tests outside metals, a quarter of the coverage moved a line by 0.14 to 0.37 eV, or 14 to 27% of the species' change to the vacuum level. A line also depends on its structure: bonds 0.02 Å shorter moved one molecule's Hf 4f by 0.22 eV.", "substrate": {"about": "Its own lines are of a hole on one atom near the clean slab's middle, which is only 6 Å under its outermost atoms, moved by their initial-state shifts to the mean of that element's atoms there.", "binding_energy_eV": {"Si 2p3/2": {"r²SCAN": 103.25, "HSE06": 103.36, "PBEsol": 103.39}}, "standard_deviation_of_those_atoms'_levels_in_r²SCAN_eV": {"Si": 0.16}, "electronic_permittivity_in_the_slab's_middle_in_r²SCAN": 11.3, "change_of_the_vacuum_level_from_the_clean_face's_in_r²SCAN_eV": 0.45}, "lines": [{"line": "Si 2p3/2", "atom": "Si1", "which_is": "Si in ClH2Si, bonded to 2 H and Cl, and to N of the surface", "atoms_like_it_with_itself": 1, "bond_lengths_ang": {"H": [1.48, 1.48], "Cl": [2.09], "surface N": [1.69]}, "height_over_the_clean_face's_outermost_heavy_atom_ang": 2.6, "binding_energy_eV": {"r²SCAN": 106.16, "HSE06": 106.22, "PBEsol": 106.03}, "shifts": [{"from": "the substrate's own line", "eV": {"r²SCAN": 2.92, "HSE06": 2.87, "PBEsol": 2.65}, "initial-state_part_in_r²SCAN_eV": 0.7, "final-state_part_in_r²SCAN_eV": 2.22}, {"from": "free SiH2Cl2's Si bonded to 2 H and 2 Cl", "eV": {"r²SCAN": -2.68, "HSE06": -2.66, "PBEsol": -2.7}, "initial-state_part_in_r²SCAN_eV": -1.58, "final-state_part_in_r²SCAN_eV": -1.1}], "in_r²SCAN": {"bader_charge_without_and_with_the_hole_e": [2.8, 2.26], "species'_gain_of_bader_electrons_with_the_hole": 0.35, "correction_for_the_hole's_images_already_included_eV": 3.34}}, {"line": "Cl 2p3/2", "atom": "Cl2", "which_is": "Cl, bonded to Si of the surface", "atoms_like_it_with_itself": 1, "bond_lengths_ang": {"surface Si": [2.11]}, "hydrogen_bonds": ["accepted from N, 2.57 Å from the H"], "height_over_the_clean_face's_outermost_heavy_atom_ang": 0.3, "binding_energy_eV": {"r²SCAN": 203.43, "HSE06": 203.42, "PBEsol": 203.38}, "shifts": [{"from": "free SiH2Cl2's Cl bonded to Si", "eV": {"r²SCAN": -3.03, "HSE06": -3.02, "PBEsol": -3.08}, "initial-state_part_in_r²SCAN_eV": -0.74, "final-state_part_in_r²SCAN_eV": -2.29}], "in_r²SCAN": {"bader_charge_without_and_with_the_hole_e": [-0.78, -0.04], "species'_gain_of_bader_electrons_with_the_hole": 0.22, "correction_for_the_hole's_images_already_included_eV": 2.7}}, {"line": "Cl 2p3/2", "atom": "Cl3", "which_is": "Cl in ClH2Si, bonded to Si", "atoms_like_it_with_itself": 1, "bond_lengths_ang": {"Si": [2.09]}, "height_over_the_clean_face's_outermost_heavy_atom_ang": 2.0, "binding_energy_eV": {"r²SCAN": 203.95, "HSE06": 203.94, "PBEsol": 203.92}, "shifts": [{"from": "free SiH2Cl2's Cl bonded to Si", "eV": {"r²SCAN": -2.5, "HSE06": -2.5, "PBEsol": -2.54}, "initial-state_part_in_r²SCAN_eV": -1.07, "final-state_part_in_r²SCAN_eV": -1.43}], "in_r²SCAN": {"bader_charge_without_and_with_the_hole_e": [-0.79, -0.01], "species'_gain_of_bader_electrons_with_the_hole": 0.16, "correction_for_the_hole's_images_already_included_eV": 3.26}}, {"line": "Si 2p3/2", "atom": "Si4", "which_is": "surface Si bonded to 3 Si, and to Cl of the species", "atoms_like_it_with_itself": 1, "bond_lengths_ang": {"Si": [2.35, 2.35, 2.41], "species Cl": [2.11]}, "height_over_the_clean_face's_outermost_heavy_atom_ang": -1.7, "binding_energy_eV": {"r²SCAN": 104.32, "HSE06": 104.44, "PBEsol": 104.36}, "shifts": [{"from": "the substrate's own line", "eV": {"r²SCAN": 1.07, "HSE06": 1.09, "PBEsol": 0.97}, "initial-state_part_in_r²SCAN_eV": 0.86, "final-state_part_in_r²SCAN_eV": 0.21}], "in_r²SCAN": {"bader_charge_without_and_with_the_hole_e": [0.42, -0.58], "correction_for_the_hole's_images_already_included_eV": 2.47}}, {"line": "N 1s", "atom": "N5", "which_is": "surface N bonded to 2 H, and to Si of the species", "atoms_like_it_with_itself": 1, "bond_lengths_ang": {"H": [1.01, 1.01], "species Si": [1.69]}, "hydrogen_bonds": ["donated to N, 2.39 Å from the H", "donated to Cl, 2.57 Å from the H"], "height_over_the_clean_face's_outermost_heavy_atom_ang": 1.4, "binding_energy_eV": {"r²SCAN": 402.71, "HSE06": 402.74, "PBEsol": 402.71}, "in_r²SCAN": {"bader_charge_without_and_with_the_hole_e": [-1.68, -1.43], "correction_for_the_hole's_images_already_included_eV": 3.12}}], "agreement_of_the_functionals": {"shifts_whose_sign_they_agree_on": 5, "shifts_whose_sign_they_disagree_on": 0, "their_mean_span": "0.11 eV, or 4% of the shifts' mean size"}, "clean_face's_top_atoms'_binding_energies_in_r²SCAN_eV": ["N bonded to 2 H and Si, 0.0 Å deep: 402.50", "Si bonded to N and 3 Si, 1.7 Å deep: 103.94", "Si bonded to H and 3 Si, 1.7 Å deep: 103.53", "Si bonded to 4 Si, 2.9 Å deep: 103.11"], "structure": {"about": "In Å, with z along the outward normal. The atoms with lines are numbered, and the rest of the species and the slab's nearest atoms follow.", "cell_ang": [[10.872, 0.0, 0.0], [0.0, 10.872, 0.0], [0.0, 0.0, 25.0]], "atoms": ["Si1 0.00 0.00 0.00", "Cl2 4.12 -0.82 -2.33", "Cl3 -1.28 1.53 -0.64", "Si4 4.57 -1.34 -4.33", "N5 0.88 -0.78 -1.21", "H 0.93 0.66 0.94", "H -0.90 -0.97 0.65", "H 0.48 -1.48 -1.82", "H 1.70 -0.36 -1.62", "Si 2.72 -2.27 -5.46", "Si 5.48 0.48 -5.50", "Si 6.26 -3.05 -4.29", "H -1.29 3.94 -1.90", "H 1.85 -3.25 -1.99", "H -1.60 -0.74 -2.86", "H -4.01 1.22 -1.88", "N 1.18 -3.61 -2.66", "H 6.60 -3.38 -2.88", "H 1.21 2.05 -2.86", "N -3.98 1.92 -2.61", "Si 6.75 -0.83 -6.99", "Si 4.03 -3.55 -6.96"]}, "run_times": ["the ground state of a slab in VASP, in PBEsol and then r²SCAN, with its answer to a field (93 atoms): 385 s on 16 vCPUs (AMD EPYC).", "the ground state of a slab in VASP, in PBEsol and then r²SCAN and then HSE06 (93 atoms): 490 s on 16 vCPUs (AMD EPYC).", "a core hole of a slab in VASP, in PBEsol and then r²SCAN, 5 runs (93 atoms): 193 to 404 s each on 16 vCPUs (AMD EPYC).", "a core hole of a slab in VASP, in PBEsol and then r²SCAN and then HSE06, 5 runs (93 atoms): 312 to 587 s each on 16 vCPUs (AMD EPYC)."]}